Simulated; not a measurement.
{"formula": "CuHg(SeO3)2", "space_group": "P2_1/c", "property": "altermagnetism and spin splitting", "method": {"name": "r²SCAN+U (U = 3 eV on Cu)", "program": "dft", "known_error": "Its classing of a given order agreed with a second analysis for all 137 antiferromagnets in our tests, so it is as sure as the calculated order and structure."}, "notes": ["The values leave out spin–orbit coupling.", "The remaining notes are on the crystal's structure and ground state.", "In our tests on ten oxides and oxychlorides of divalent Cu, the gap in r²SCAN with a U missed measured ones by 0.4 eV on average, and was from 1.0 too narrow to 0.4 too wide.", "r²SCAN+U can choose the wrong magnetic order, or give one to a crystal that really has none."], "structure": {"cell": {"a": 7.588, "b": 10.456, "c": 7.494, "beta": 94.76}, "sites": [["Cu", "4e", 0.1825, 0.0825, 0.4784], ["Hg", "4e", 0.24, 0.0574, 0.0105], ["Se", "4e", 0.0674, 0.7187, 0.7458], ["Se", "4e", 0.4498, 0.6053, 0.1883], ["O", "4e", 0.0386, 0.6201, 0.9218], ["O", "4e", 0.0463, 0.6134, 0.5692], ["O", "4e", 0.1352, 0.2093, 0.284], ["O", "4e", 0.2906, 0.0107, 0.7042], ["O", "4e", 0.3672, 0.0131, 0.3415], ["O", "4e", 0.493, 0.6369, 0.4105]], "relaxed_in": "r²SCAN+U (U = 3 eV on Cu)", "starting_structure": "a measured one from the Crystallography Open Database"}, "values": {"is_altermagnet": false, "largest_spin_moment_within_a_sphere_μB": 0.71, "best_other_order_less_best_altermagnet_meV_per_magnetic_atom": -3.1}, "ground_state": {"method": "r²SCAN+U", "program": "dft", "energy_above_hull_meV_per_atom": 0, "magnetic_order": "antiferromagnetic"}, "notes_on_the_results": {"notes": ["In the calculated order, spins are parallel out to 3.30 Å, and opposed in all of the Cu–Cu pairs at 5.10 Å and in none at 5.13 Å. The real crystal's pattern can be another.", "It isn't an altermagnet, since a translation takes one spin's atoms to the other's, which makes the two spins' bands the same at every k-point. Of the orders that were searched, the best altermagnet lies 3.1 meV per Cu higher. That compares the best order of each sort on the structure and k-points of the search's rougher runs, and so leaves out what each gains by relaxing."]}}